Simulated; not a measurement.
{"fragment": "CH3C(CH)NH2", "formula": "C3H6N", "face": "NiAl(110)", "about": "Part of a network of reactions for the thermal atomic layer deposition of NiAl on itself. The slab was cut from the crystal at rev-vdW-DF2's lattice (a = 2.881 Å), and is 6.2 Å thick, with its lowest 50% of atoms held and Al and Ni outermost. In rev-vdW-DF2 it had the lowest surface energy of 8 endings of 5 low-index faces that aren't polar, each in its smallest cell, at chemical potentials midway between those of the film's equilibria with its two neighbouring solids. In rev-vdW-DF2's tests of this slab with Cl, CO and an adatom, a finer k-mesh than the energies' moved an energy of adsorption by up to 0.02 eV (1.2%), a wider cell (where the site was the same) by 0.01 eV (1.1%), and more held layers by 0.04 eV (2.9%), where the percentages are of those energies' mean size.", "method": "Plane-wave PAW DFT. rev-vdW-DF2 made the structures and vibrations, from starts that learned potentials proposed, and r²SCAN+rVV10, optB88-vdW and RPBE are single points on those structures. optB88-vdW is close kin to rev-vdW-DF2, so their agreement shows little, and RPBE has no dispersion, so it binds large fragments too weakly. A star marks what is adsorbed. Each fragment is alone in its cell on a clean face, where a film that grows is crowded and rough. Energies are electronic, with no zero-point energy unless they say so. The slab is Al32Ni32, with its lowest 32 atoms held, in a cell of 0.94 nm² by 25 Å, with a dipole correction. Its k-mesh is 2×2 shifted for structures and 3×3 for energies, which are extrapolated from a Gaussian smearing of 0.2 eV. Each energy had a search for lower electronic states. rev-vdW-DF2's also tested for a magnet, and the other methods have spin only where it found one. Free molecules and solids were relaxed in rev-vdW-DF2 too, in cells and meshes of their own, and each method has one cutoff for them and the slab. Atoms count as bonded within 1.22 times the sum of their covalent radii plus 0.1 Å, and hollows of different stacking aren't told apart. Wavenumbers are with the slab held still, so by the reduced mass the stretch of a bond to one of its atoms is too low, by up to about half where that atom is much the lighter.", "search": "The learned potential PET-MAD relaxed 112 starts, which were made by docking it at random sites. It then tried 64 changes to the lowest. Another learned potential relaxed 144 more starts. DFT relaxed 5 of the proposed structures.", "known_errors": ["Against 9 binding energies of H, O and small molecules on Ru, Rh and Ir, derived from measurements, the mean absolute error was 0.33 eV (29% of the mean size) in rev-vdW-DF2, 0.49 (43%) in r²SCAN+rVV10, 0.33 (29%) in optB88-vdW and 0.29 (25%) in RPBE. In rev-vdW-DF2, all of them were too strong. RPBE's error is mostly that of NH₃ and two alkanes, which it binds too weakly or not at all. In rev-vdW-DF2, 7 differences between them of over 0.2 eV (0.61 on average) were 25% off, and 100% had the right sign. So rev-vdW-DF2 missed our pass mark (0.2 eV and 25%, with differences under 50% off and 85% right in sign). Trends between faces are barely tested. No measured case had a halogen, a precursor or a large ligand, or was on Mo or a compound.", "A random 75 early fragments were searched again, about three times as hard and from another seed. In rev-vdW-DF2 that found a state over 0.1 eV lower (3% of a mean formation energy) in 6 of them, by at most 0.8 eV. The larger ones among them had had about 50 to 65 starts on PET-MAD, where later ones have 112."], "formation_energy_eV": {"reaction": "3 CH4(g) + NH3(g) → CH3C(CH)NH2* + 4.5 H2(g)", "rev-vdW-DF2": 2.69, "r²SCAN+rVV10": 2.89, "optB88-vdW": 2.68, "RPBE": 4.21, "range": "1.53 eV, 49% of their mean size (0.21 eV without RPBE)", "signs": "agree"}, "in_rev-vdW-DF2": {"bonded": "C to 1 Al and 1 Ni; C to 1 Ni; N to 1 Al", "bonds_to_the_slab_Å": {"C1–Al(s)": [1.98], "C1–Ni(s)": [2.09], "C3–Ni(s)": [2.08], "N8–Al(s)": [2.04]}, "own_bonds_Å": {"C1–C3": 1.41, "C3–C4": 1.51, "C3–N8": 1.49}, "bader_charge_e": -1.0, "bader_charges_e": {"C1": -0.77, "C3": 0.15, "C4": 0.03, "N8": -1.19}, "work_function_eV": {"clean": 4.89, "with_it": 3.82}, "d_band_centre_of_the_bonded_atoms_when_clean_eV": -1.53, "largest_move_of_a_slab_atom_Å": 0.24, "poses_and_their_eV_above_it_on_the_structures_mesh": [["C to 1 Al and 1 Ni; C to 1 Ni; N to 1 Al", 0.0], ["C to 1 Al and 2 Ni; C to 1 Ni; N to 1 Al", 0.01], ["C to 1 Al and 1 Ni; N to 1 Al", 0.13], ["C to 1 Al and 2 Ni; H to 1 Ni", 0.35]], "structure_Å": "C1 0.00 0.00 1.44; H2 -0.95 -0.34 1.89; C3 0.45 1.23 1.97; C4 -0.24 1.95 3.10; H5 0.09 1.54 4.07; H6 -1.33 1.82 3.03; H7 -0.03 3.02 3.09; N8 1.93 1.43 1.97; H9 2.39 0.74 2.58; H10 2.15 2.38 2.32; Al(s) 0.94 -1.05 0.05; Ni(s) -0.13 1.50 -0.01; Al(s) 2.56 1.42 0.03"}, "run_times": ["a search for a fragment's poses with the learned potential PET-MAD (74 atoms): 306 s on 16 vCPUs (AMD EPYC).", "relaxations with a learned potential, and not DFT (74 atoms): 17 s on one shared H100.", "rev-vdW-DF2 relaxation of a slab, 6 runs (64 to 74 atoms): 23 to 182 s each on 16 vCPUs (AMD EPYC, Intel Xeon).", "rev-vdW-DF2 single point on a slab, with a search for lower electronic states, 4 runs (64 to 74 atoms): 12 to 243 s each on 16 vCPUs (AMD EPYC, Intel Xeon).", "r²SCAN+rVV10 single point on a slab, with a search for lower electronic states, 2 runs (64 to 74 atoms): 68 to 285 s each on 16 vCPUs (AMD EPYC, Intel Xeon).", "optB88-vdW single point on a slab, with a search for lower electronic states, 2 runs (64 to 74 atoms): 25 to 142 s each on 16 vCPUs (AMD EPYC, Intel Xeon).", "RPBE single point on a slab, with a search for lower electronic states, 2 runs (64 to 74 atoms): 17 to 24 s each on 16 vCPUs (AMD EPYC).", "rev-vdW-DF2 force constants of an adsorbate by finite differences in the DFT code, 2 runs (74 atoms): 272 to 712 s each on 16 vCPUs (AMD EPYC, Intel Xeon)."]}